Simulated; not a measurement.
{"formula": "Mg2Pd3O8", "space_group": "C2/m", "property": "relaxed structure and formation energy", "method": {"name": "r²SCAN", "program": "dft", "known_error": "On oxides and halides in our tests, it missed measured formation enthalpies by 0.07 eV per atom and volumes by 1% on average. Its competing phases and elements may have used any of our builds. Put on one zero, their energies agreed within 0.13 meV per atom in nine of ten, but about one magnetic run in fifty ended in another state."}, "notes": ["A learned potential took the relaxation's first steps, and DFT finished it. No distortion of lower symmetry was looked for, except any that an order of spins or orbitals brings, so the crystal may be unstable against one.", "The hull is built from a list of measured and predicted phases of these elements, in the same method. Most of those were relaxed by a learned potential and then loosely by DFT, which in a few left the potential's cell as it was.", "In our tests the cohesive energies of 22 transition metals missed by 0.4 eV per atom on average, and a compound carries its elements' errors in proportion.", "A label such as Pd1 counts that element's sites, in the structure's order.", "The formation energy is relative to hcp Mg, fcc Pd (ferromagnetic in r²SCAN, unlike the real metal; the moments lower that metal by about 10 meV per Pd atom) and O₂ molecules.", "Our list of phases has no other structure of this formula, so none was compared.", "In our tests on compounds of Rh, Ir, Pd, Pt or Au with oxygen or a halogen, the gap in r²SCAN was typically 30 to 50% narrower than HSE06's, which may itself be too wide."], "values": {"formation_energy_eV_per_atom": -1.248, "energy_above_hull_meV_per_atom": 32, "cohesive_energy_eV_per_atom": 4.21, "band_gap_eV": 1.38, "gap_is_direct": false, "least_direct_gap_eV": 1.56, "density_g_per_cm3": 5.6, "volume_Å3_per_atom": 11.31, "magnetic_order": "none", "dimensions_of_bonding": 3, "is_polar": false, "nearest_neighbours_Å": {"Pd–O": 1.96, "Mg–O": 1.97}, "neighbours": {"Mg": "5 O (1 at 1.97, 2 at 2.06 and 2 at 2.13 Å) [distorted MgO₅ square pyramid]", "Pd1": "6 O (2 at 1.99 and 4 at 2.02 Å) [PdO₆ octahedron, angles 84 to 96°]", "Pd2": "6 O (2 at 1.96, 2 at 2.01 and 2 at 2.02 Å) [PdO₆ octahedron, angles 83 to 97°]", "O1": "3 Pd (1 at 1.99 and 2 at 2.01 Å)", "O2": "2 Pd at 1.96 Å and 1 Mg at 1.97 Å", "O3": "2 Pd at 2.02 Å and 2 Mg at 2.06 and 2.13 Å"}, "shortest_distances_of_other_pairs_Å": {"Pd–Pd": 2.94, "Mg–Pd": 3.0, "Mg–Mg": 3.26}, "lowest_mixture_of_other_formulas": [{"formula": "MgPd3O6", "space_group": "Cmmm", "share_of_atoms": 0.615, "formation_energy_eV_per_atom": -1.053, "structure_is_by_analogy": true}, {"formula": "Mg2PdO4", "space_group": "Cmmm", "share_of_atoms": 0.323, "formation_energy_eV_per_atom": -1.952, "structure_is_by_analogy": true}, {"formula": "O2", "space_group": "C2/m", "share_of_atoms": 0.061, "formation_energy_eV_per_atom": -0.028, "structure_is_from": "the Materials Project"}], "energy_above_that_mixture_meV_per_atom": 32}, "structure": {"cell": {"a": 9.783, "b": 5.93, "c": 5.168, "beta": 101.35}, "sites": [["Mg", "4i", 0.294, 0, 0.9124], ["Pd", "2a", 0, 0, 0], ["Pd", "4h", 0, 0.252, 0.5], ["O", "4i", 0.1061, 0, 0.3696], ["O", "4i", 0.3928, 0, 0.6151], ["O", "8j", 0.122, 0.228, 0.8628]], "relaxed_in": "r²SCAN", "before_relaxation": {"source": "a calculated one from the Alexandria database", "space_group": "C2/m", "cell": {"a": 9.894, "b": 6.032, "c": 5.259, "beta": 101.86}, "sites": [["Mg", "4i", 0.2951, 0, 0.9109], ["Pd", "2a", 0, 0, 0], ["Pd", "4h", 0, 0.2519, 0.5], ["O", "4i", 0.1059, 0, 0.3719], ["O", "4i", 0.3921, 0, 0.6132], ["O", "8j", 0.1231, 0.2273, 0.8646]]}}, "notes_on_the_results": {"notes": ["Through its 5 O, Mg shares edges with 2 Mg and 1 Pd, and corners with 8 Pd. Through its 6 O, Pd1 shares edges with 2 Mg and 4 Pd, and corners with 4 Mg. Through its 6 O, Pd2 shares edges with 4 Pd, and corners with 6 Mg.", "The relaxed crystal is itself among the listed phases, one from Alexandria.", "No moments survive from a start with parallel spins.", "The band gap is indirect, from the zone-boundary point k = (1, 0, 0) to a point near k = (0.28, 0.45, 0.3). The least direct gap lies at a point near k = (0.62, 0, −0.45). Here k is in the reciprocal axes of the conventional cell."]}, "run_times": {"relaxation_and_ground_state": ["The learned potential PET-MAD, first guess at the structure, which DFT may not use (13 atoms): 16 s on 4 vCPUs (AMD EPYC).", "r²SCAN single point, 2 runs (13 atoms): 15 s (72 k-points, spin-polarised) and 23 s (288 k-points) on 4 vCPUs (AMD EPYC).", "r²SCAN relaxation (13 atoms, 72 k-points, 6 steps): 8 s on 16 vCPUs (AMD EPYC).", "r²SCAN single point with band energies (13 atoms, 72 k-points, bands at 145 k-points): 12 s on 16 vCPUs (AMD EPYC).", "r²SCAN single point with band energies, 2 runs (13 atoms, 72 k-points): 13 s (bands at 53 k-points) and 13 s (bands at 60 k-points) on 4 vCPUs (AMD EPYC).", "Together these used 11 vCPU-minutes."]}}